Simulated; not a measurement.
{"formula": "ZrTaVO6", "space_group": "P4_2nm", "property": "dielectric response", "method": {"name": "r²SCAN+U (U = 1 eV on V) finite displacements for the vibrations and the Born charges, by forces and Berry phases, and HSE06 perturbation theory for the electronic permittivity, at 0 K, in its magnetic order and averaged over that order's domains", "program": "dft", "known_error": "In our tests of this method on magnetic insulators in which HSE06 gave a value, most of them with a U, the electronic permittivity was typically 5% from the measured one (12 crystals, whose mean errors reached 10%), and the static one typically 7% (15, many measured at room temperature, whose mean errors reached 21%)."}, "notes": ["Perturbation theory here doesn't take r²SCAN with spin, so the electronic permittivity is HSE06's, on the same structure.", "The indices and the reflectance, at normal incidence, hold well below the gap and above the vibrations, and the polarisability is by Clausius and Mossotti's relation. A single permittivity is a mean over directions, and the single index and the reflectance follow from the mean electronic permittivity. The principal indices are listed lowest first, and the birefringence is their spread.", "Tensors have x along a and y in the plane of a and b, and a Born tensor is that of the atom at its site's listed position, with a row for each direction of the field. An element's sites are numbered in the structure's order.", "The listed frequencies are harmonic, at Γ and transverse, with each degenerate set given once. Stability away from Γ wasn't calculated.", "The static permittivity is for a cell that keeps its shape, so it leaves out any part from a piezoelectric strain.", "The values leave out spin–orbit coupling.", "The remaining notes are on the crystal's structure and ground state.", "In our tests on oxides, the gap in r²SCAN with a U missed measured ones by 0.5 eV on average, and was about as often too wide as too narrow.", "r²SCAN+U can choose the wrong magnetic order, or give one to a crystal that really has none."], "caution": "The crystal's structure or ground state is in some doubt; see the notes after the results.", "values": {"static_permittivity": 36.4, "electronic_permittivity": 4.77, "ionic_permittivity": 31.6, "refractive_index": 2.19, "principal_refractive_indices": [2.154, 2.154, 2.247], "birefringence": 0.093, "reflectance_below_the_gap": 0.138, "electronic_polarisability_Å3_per_formula_unit": 14.0, "static_permittivity_tensor": [[39.0, 0, 0], [0, 39.0, 0], [0, 0, 31.2]], "electronic_permittivity_tensor": [[4.64, 0, 0], [0, 4.64, 0], [0, 0, 5.05]], "born_charges_e": [{"site": "Zr", "mean": 5.91, "tensor": [[5.62, -0.64, 0], [-0.64, 5.62, 0], [0, 0, 6.5]]}, {"site": "Ta", "mean": 7.37, "tensor": [[7.13, -0.81, 0], [-0.81, 7.13, 0], [0, 0, 7.86]]}, {"site": "V", "mean": 3.93, "tensor": [[3.9, -0.88, 0], [-0.88, 3.9, 0], [0, 0, 3.99]]}, {"site": "O1", "mean": -2.85, "tensor": [[-2.67, -1.34, -0.56], [-1.34, -2.67, -0.56], [-0.25, -0.25, -3.21]]}, {"site": "O2", "mean": -2.87, "tensor": [[-2.62, -1.32, 0.37], [-1.32, -2.62, 0.37], [0.24, 0.24, -3.37]]}, {"site": "O3", "mean": -2.89, "tensor": [[-3.04, -1.75, 0.15], [-1.75, -3.04, 0.15], [0.11, 0.11, -2.59]]}], "infrared_active_frequencies_cm-1": [57, 137, 158, 205, 238, 263, 273, 277, 293, 307, 332, 359, 393, 435, 458, 497, 521, 521, 548, 615, 681, 802], "permittivity_that_each_adds": [0.0, 4.78, 7.34, 0.0, 5.22, 3.51, 2.55, 3.62, 0.05, 0.04, 0.05, 1.55, 0.09, 0.01, 1.29, 0.02, 1.21, 0.0, 0.29, 0.0, 0.02, 0.0], "other_optical_frequencies_cm-1": [134, 134, 206, 223, 241, 320, 328, 381, 413, 421, 550, 604, 659, 696, 831], "highest_polar_longitudinal_frequency_cm-1": 804}, "structure": {"cell": {"a": 4.743, "c": 9.355}, "sites": [["Zr", "2a", 0, 0, 0], ["Ta", "2a", 0, 0, 0.3367], ["V", "2a", 0, 0, 0.67], ["O", "4c", 0.1898, 0.1898, 0.4998], ["O", "4c", 0.1983, 0.1983, 0.1783], ["O", "4c", 0.2034, 0.2034, 0.8324]], "relaxed_in": "r²SCAN+U (U = 1 eV on V)", "starting_structure": "a calculated one from the Alexandria database"}, "ground_state": {"method": "r²SCAN+U", "program": "dft", "energy_above_hull_meV_per_atom": 35, "magnetic_order": "antiferromagnetic", "kind_of_order_is_decided_in_this_method": false}, "notes_on_the_results": {"notes": ["Of the 31.6 that the ions add to the mean permittivity, 7.34 comes from the vibration at 158 cm⁻¹ (kinetic energy 70% O and 20% Ta), 5.22 from that at 238 cm⁻¹ (73% O and 19% Zr) and 4.78 from that at 137 cm⁻¹ (33% Zr, 30% V, 23% O and 15% Ta). The polar vibrations' mean frequency, weighted by what each adds and taken over inverse squares, is 199 cm⁻¹.", "The lowest optical vibration's kinetic energy is 59% Ta and 37% Zr, and the highest one's 99% O.", "For comparison, the crystal was relaxed again and calculated wholly in PBEsol, with a U of 2.4 eV on V. Its volume there is 0.8% smaller. Its gap on the k-mesh is then 1.47 eV. That gives a mean electronic permittivity of 5.90 and a static one of 37.2, with the lowest vibration at 55 cm⁻¹. That relaxation, and any run in PBEsol with phonons or Berry phases, count in this record's times, but not in its values.", "The remaining notes are on the crystal's structure and ground state.", "The magnetic order is undecided, since the lowest states are too close to rank with confidence.", "The gap depends on the order: in r²SCAN+U and on the same k-points, another state, with a net moment of 2.0 μB per formula unit, has a gap that is 0.09 eV narrower."]}, "run_times": {"this_property": ["r²SCAN+U finite-difference Γ-point phonons with their ground state (36 atoms, 32 k-points, spin-polarised): 73 min on 16 vCPUs (AMD EPYC).", "r²SCAN+U single point with Berry-phase polarisation, 55 runs (36 atoms, 54 k-points, spin-polarised): 45 to 88 s each on 16 vCPUs, summing to 65 min.", "HSE06 single point (36 atoms, 12 k-points, spin-polarised): 12 min on 16 vCPUs (AMD EPYC).", "HSE06 DFPT permittivity and Born charges with their ground state (36 atoms, 12 k-points, further k-points of its own for the field's response, spin-polarised): 9.0 min on 32 vCPUs (AMD EPYC).", "PBEsol+U single point, 2 runs (36 atoms, 24 k-points, spin-polarised): 52 to 54 s each on 4 vCPUs (AMD EPYC).", "PBEsol+U single point (36 atoms, 90 k-points, spin-polarised): 32 s on 16 vCPUs (AMD EPYC).", "PBEsol+U search for the lowest filling of the orbitals (36 atoms, 12 k-points, spin-polarised, light settings): 5.8 min on 4 vCPUs (AMD EPYC).", "PBEsol+U relaxation (36 atoms, 24 k-points, spin-polarised, 5 steps): 29 s on 16 vCPUs (AMD EPYC).", "PBEsol+U single point with band energies, 3 runs (36 atoms, 90 k-points, spin-polarised): from 38 s (bands at 9 k-points) to 95 s (bands at 75 k-points) on 16 vCPUs (AMD EPYC), summing to 3.0 min.", "PBEsol+U DFPT Γ-point phonons, permittivity and Born charges with their ground state (36 atoms, 60 k-points, 240-point k-mesh for the field's response in a reduced basis, spin-polarised): 2.1 h on 32 vCPUs (AMD EPYC).", "Together these used 114 vCPU-hours."]}}